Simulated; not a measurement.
{"fragment": "CH3Cl", "formula": "CH3Cl", "face": "θ-CuAl₂(001)", "about": "Part of a network of reactions for the thermal atomic layer deposition of CuAl2 on itself. The slab was cut from the crystal at rev-vdW-DF2's lattice (a = 6.044, c = 4.870 Å), and is 7.1 Å thick, with its lowest 55% of atoms held and Al outermost. In rev-vdW-DF2 it had the lowest surface energy of 29 endings of 9 low-index faces that aren't polar, each in its smallest cell, at chemical potentials midway between those of the film's equilibria with its two neighbouring solids. In rev-vdW-DF2's tests of this slab with Cl, CO and an adatom, a finer k-mesh than the energies' moved an energy of adsorption by up to 0.07 eV (5.8%), a wider cell (where the site was the same) by 0.02 eV (1.8%), and more held layers by 0.10 eV (8.0%), where the percentages are of those energies' mean size. The film is taken to be this form of the crystal, though it may grow in another, or be amorphous.", "method": "Plane-wave PAW DFT. rev-vdW-DF2 made the structures and vibrations, from starts that learned potentials proposed, and r²SCAN+rVV10, optB88-vdW and RPBE are single points on those structures. optB88-vdW is close kin to rev-vdW-DF2, so their agreement shows little, and RPBE has no dispersion, so it binds large fragments too weakly. A star marks what is adsorbed. Each fragment is alone in its cell on a clean face, where a film that grows is crowded and rough. Energies are electronic, with no zero-point energy unless they say so. The slab is Al64Cu24, with its lowest 48 atoms held, in a cell of 1.46 nm² by 27.5 Å, with a dipole correction. Its k-mesh is 3×3 for structures and 3×3 for energies, which are extrapolated from a Gaussian smearing of 0.2 eV. Each energy had a search for lower electronic states. rev-vdW-DF2's also tested for a magnet, and the other methods have spin only where it found one. Free molecules and solids were relaxed in rev-vdW-DF2 too, in cells and meshes of their own, and each method has one cutoff for them and the slab. Atoms count as bonded within 1.22 times the sum of their covalent radii plus 0.1 Å, and hollows of different stacking aren't told apart. Wavenumbers are with the slab held still, so by the reduced mass the stretch of a bond to one of its atoms is too low, by up to about half where that atom is much the lighter.", "search": "The learned potential PET-MAD relaxed 40 starts, which were made by docking it at random sites. It then tried 16 changes to the lowest. Another learned potential relaxed 96 more starts. DFT relaxed 5 of the proposed structures.", "known_errors": ["Against 9 binding energies of H, O and small molecules on Ru, Rh and Ir, derived from measurements, the mean absolute error was 0.33 eV (29% of the mean size) in rev-vdW-DF2, 0.49 (43%) in r²SCAN+rVV10, 0.33 (29%) in optB88-vdW and 0.29 (25%) in RPBE. In rev-vdW-DF2, all of them were too strong. RPBE's error is mostly that of NH₃ and two alkanes, which it binds too weakly or not at all. In rev-vdW-DF2, 7 differences between them of over 0.2 eV (0.61 on average) were 25% off, and 100% had the right sign. So rev-vdW-DF2 missed our pass mark (0.2 eV and 25%, with differences under 50% off and 85% right in sign). Trends between faces are barely tested. No measured case had a halogen, a precursor or a large ligand, or was on Mo or a compound.", "A random 75 early fragments were searched again, about three times as hard and from another seed. In rev-vdW-DF2 that found a state over 0.1 eV lower (3% of a mean formation energy) in 6 of them, by at most 0.8 eV. The larger ones among them had had about 50 to 65 starts on PET-MAD, where later ones have 112."], "adsorption_energy_eV": {"reaction": "CH3Cl(g) → CH3Cl*", "rev-vdW-DF2": -0.32, "r²SCAN+rVV10": -0.34, "optB88-vdW": -0.36, "RPBE": 0.05, "range": "0.41 eV, 153% of their mean size (0.04 eV without RPBE)", "signs": "differ, but only by RPBE's"}, "formation_energy_eV": {"reaction": "CH4(g) + HCl(g) → CH3Cl* + H2(g)", "rev-vdW-DF2": 0.52, "r²SCAN+rVV10": 0.61, "optB88-vdW": 0.47, "RPBE": 0.98, "range": "0.51 eV, 79% of their mean size (0.14 eV without RPBE)", "signs": "agree"}, "desorption": {"about": "Whole, by detailed balance with an ideal gas, assuming that every collision sticks with no barrier, on 15 sites a nm². It may react sooner. The adsorbate's atoms vibrate harmonically on a rigid slab, with imaginary modes and those under 50 cm⁻¹ raised to that, which understates the entropy of what is loosely bound.", "°C": [200, 300, 400], "rev-vdW-DF2_zero_point_change_on_adsorbing_eV": 0.02, "free_energy_of_adsorption_at_10_Pa_eV": {"rev-vdW-DF2": [0.7, 0.9, 1.09], "r²SCAN+rVV10": [0.68, 0.88, 1.08], "optB88-vdW": [0.66, 0.86, 1.06]}, "log10_rate_constant_per_s": {"rev-vdW-DF2": [11.5, 11.9, 12.1], "r²SCAN+rVV10": [11.3, 11.8, 12.0], "optB88-vdW": [11.1, 11.6, 11.9], "range": [0.4, 0.3, 0.2]}, "unbound_at_this_structure_or_too_weakly_bound_for_a_rate_in": ["RPBE"]}, "in_rev-vdW-DF2": {"bonded": "Cl to 1 Al", "bonds_to_the_slab_Å": {"Cl5–Al(s)": [2.8]}, "own_bonds_Å": {"C1–H2": 1.09, "C1–H3": 1.1, "C1–H4": 1.09, "C1–Cl5": 1.81}, "bader_charge_e": -0.07, "bader_charges_e": {"C1": 0.1, "H2": 0.06, "H3": 0.05, "H4": 0.06, "Cl5": -0.34}, "work_function_eV": {"clean": 4.06, "with_it": 3.61}, "largest_move_of_a_slab_atom_Å": 0.07, "wavenumbers_cm-1": "22 38 47 63 72 136 651 985 990 1309 1417 1419 2950 3056 3092", "structure_Å": "C1 0.00 0.00 3.66; H2 -0.64 -0.68 4.22; H3 0.60 -0.54 2.91; H4 0.63 0.60 4.32; Cl5 -1.08 1.14 2.75; Al(s) -0.54 0.60 0.05"}, "run_times": ["a search for a fragment's poses with the learned potential PET-MAD (93 atoms): 189 s on 16 vCPUs (AMD EPYC).", "relaxations with a learned potential, and not DFT (93 atoms): 9 s on one shared H100.", "rev-vdW-DF2 relaxation of a slab, 6 runs (88 to 93 atoms): 45 to 782 s each on 16 vCPUs (AMD EPYC, Intel Xeon).", "rev-vdW-DF2 single point on a slab, with a search for lower electronic states, 3 runs (88 to 93 atoms): 40 to 319 s each on 16 vCPUs (AMD EPYC).", "r²SCAN+rVV10 single point on a slab, with a search for lower electronic states, 2 runs (88 to 93 atoms): 124 to 208 s each on 16 vCPUs (AMD EPYC).", "optB88-vdW single point on a slab, with a search for lower electronic states, 2 runs (88 to 93 atoms): 56 to 62 s each on 16 vCPUs (AMD EPYC).", "RPBE single point on a slab, with a search for lower electronic states, 2 runs (88 to 93 atoms): 32 to 68 s each on 16 vCPUs (AMD EPYC).", "rev-vdW-DF2 force constants of an adsorbate by finite differences in the DFT code (93 atoms): 1,070 s on 16 vCPUs (AMD EPYC)."]}